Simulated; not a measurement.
{"formula": "Y4IrAl3", "space_group": "Pmm2", "property": "magnetic ground state among collinear orders", "method": {"name": "r²SCAN", "program": "dft", "known_error": "On metals with no moment on V to Ni or in an f shell in our tests, it told rightly whether a magnet has a net moment or is an antiferromagnet in 4 of 7, gave moments to 7 of 18 that have no magnetic order, and made weak magnets' moments several times too large. Its competing phases and elements may have used any of our builds. Put on one zero, their energies agreed within 0.13 meV per atom in nine of ten, but about one magnetic run in fifty ended in another state."}, "notes": ["The moments are spins alone, and a site's is that within a sphere whose radius is about 0.4 of its atom's shortest bond.", "A label such as Y1 counts that element's sites, in the structure's order.", "The values with spin–orbit coupling rest on a further run, with no atom moved and the spins started along c. All the others leave it out.", "The polarisation is averaged over about 0.1 eV."], "caution": "Some of these results are doubtful; see the notes after them.", "values": {"magnetic_order": "ferromagnetic", "kind_of_order_is_decided_in_this_method": false, "net_moment_μB_per_formula_unit": 0.44, "magnetisation_T": 0.027, "site_moments_μB": {"Y1": 0.04, "Y2": 0.04, "Y3": 0.06}, "spin_polarisation_at_fermi_level_percent": 5, "with_spin_orbit": {"net_spin_moment_μB_per_formula_unit": 0.38}, "without_it_on_the_same_k_points": {"net_spin_moment_μB_per_formula_unit": 0.4}}, "structure": {"cell": {"a": 3.934, "b": 4.379, "c": 11.147}, "sites": [["Y", "1a", 0, 0, 0], ["Y", "1b", 0, 0.5, 0.319], ["Y", "1c", 0.5, 0, 0.5348], ["Y", "1d", 0.5, 0.5, 0.8049], ["Ir", "1a", 0, 0, 0.7279], ["Al", "1b", 0, 0.5, 0.6012], ["Al", "1c", 0.5, 0, 0.2323], ["Al", "1d", 0.5, 0.5, 0.0947]], "relaxed_in": "r²SCAN", "starting_structure": "a calculated one from the Alexandria database"}, "ground_state": {"method": "r²SCAN", "program": "dft", "energy_above_hull_meV_per_atom": 68}, "notes_on_the_results": {"notes": ["The magnetic order is undecided, since a rougher run with opposed spins, which are slight within the atomic spheres, ended near or below parallel spins and wasn't followed up. The values are for the lowest of the other states. DFT often gives a metal weak moments that the real one lacks, so this one's may not be real.", "No state is clearly lower than this one, of those found from seven collinear starts. One rougher run, whose opposed spins are slight within the atomic spheres, ended 0.9 meV per magnetic atom above parallel spins, and isn't counted among the other states. The atoms that count as magnetic here are 3/4 of the Y."]}}